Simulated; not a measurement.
{"formula": "Sr2FeReO6", "space_group": "I4/m", "property": "magnetic ground state among collinear orders", "method": {"name": "r²SCAN", "program": "dft", "known_error": "On oxides and halides that come out as metals without a U in our tests, it told rightly whether a magnet has a net moment or is an antiferromagnet in 25 of 44, and gave moments to 32 of 38 that have no magnetic order. Its competing phases and elements may have used any of our builds. Put on one zero, their energies agreed within 0.13 meV per atom in nine of ten, but about one magnetic run in fifty ended in another state."}, "notes": ["The moments are spins alone, and a site's is that within a sphere whose radius is about 0.4 of its atom's shortest bond. That holds only a third to three quarters of a 4d or 5d ion's spin.", "A label such as O1 counts that element's sites, in the structure's order.", "The values with spin–orbit coupling rest on a further run, with no atom moved and the spins started along c. All the others leave it out.", "Without a U, r²SCAN can turn an insulating oxide or halide with moments into a metal.", "The magnetic orders were compared without spin–orbit coupling, which is strong on Re, and can change which is lowest.", "r²SCAN can give a metal moments that are too large, or that the real one lacks, and can choose the wrong order."], "caution": "Some of these results are doubtful; see the notes after them.", "values": {"magnetic_order": "ferrimagnetic", "kind_of_order_is_decided_in_this_method": true, "net_moment_μB_per_formula_unit": 3.0, "magnetisation_T": 0.29, "site_moments_μB": {"Fe": 3.73, "Re": -0.68, "O1": 0.05, "O2": 0.05}, "spin_polarisation_at_fermi_level_percent": -100, "whole_band_gap_of_the_insulating_spin_eV": 2.22, "with_spin_orbit": {"sizes_of_spin_moments_μB": {"Fe": 3.73, "Re": 0.66}, "net_spin_moment_μB_per_formula_unit": 3.05}, "without_it_on_the_same_k_points": {"sizes_of_spin_moments_μB": {"Fe": 3.73, "Re": 0.68}, "net_spin_moment_μB_per_formula_unit": 3.0}, "list_of_orders": [{"order": "parallel spins on Fe with Re opposed", "energy_meV_per_magnetic_atom": 0}, {"order": "spins opposed in none of the Fe–Fe pairs at 5.55 Å and half at 5.58 Å", "energy_meV_per_magnetic_atom": 41}, {"order": "spins opposed in half of the Fe–Fe pairs at 5.55 Å and half at 5.58 Å", "energy_meV_per_magnetic_atom": 90}, {"order": "spins opposed in none of the Fe–Fe pairs at 5.55 Å and all at 5.58 Å", "energy_meV_per_magnetic_atom": 93}, {"order": "spins opposed in all of the Fe–Fe pairs at 5.55 Å and half at 5.58 Å", "energy_meV_per_magnetic_atom": 96}]}, "measured": ["Measured: saturation moment per atom 0.323 μB (polycrystal, 4 K, extraction magnetometry at 30 T).", "Measured: saturation moment per atom 0.27 μB (double perovskite, 4.2 K).", "Measured: saturation moment per atom 0.26 μB (double perovskite, 4.2 K, at 5 T)."], "structure": {"cell": {"a": 5.554, "c": 7.915}, "sites": [["Sr", "4d", 0, 0.5, 0.25], ["Fe", "2a", 0, 0, 0], ["Re", "2b", 0, 0, 0.5], ["O", "4e", 0, 0, 0.2554], ["O", "8h", 0.2255, 0.285, 0]], "relaxed_in": "r²SCAN", "starting_structure": "a calculated one from the Materials Project"}, "ground_state": {"method": "r²SCAN", "program": "dft", "energy_above_hull_meV_per_atom": 0}, "notes_on_the_results": {"notes": ["By their coarse meshes of k-points, the list's energies can be several meV off.", "The polarisation is averaged over about 0.1 eV, and is negative since it favours the minority spin.", "Spins are opposed in all of the Fe–Re pairs at 3.93 Å and in all at 3.96 Å. The pairs that O bridges at over 140° are Fe–O–Re at 3.93 Å (166°) and 3.96 Å (180°), all opposed.", "This is the lowest state found from 14 collinear starts. The list's distances and energies, per Fe or Re atom, are from rougher runs with fewer k-points, on the structure relaxed from parallel spins. With the two compared states relaxed and with the full k-points, the best other state of short period whose large spins aren't parallel (spins opposed in half of the pairs at 5.55 Å and half at 5.58 Å) lies 69 meV per Fe or Re atom higher. An order that turns over less often, as with two layers up and two down, or unevenly, as with one spin in four, lies closer to parallel spins, at +32 meV per Fe or Re atom with the full k-points, but isn't counted as the best other state. The list leaves out further states, from +132 up.", "It is a half-metal, with its gap in the majority spin."]}}